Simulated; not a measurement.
{"formula": "Ag2HgI4", "space_group": "P-42m", "property": "point defect", "of": {"defect": "Li on Hg's site"}, "method": {"name": "HSE06 supercell at one k-point, with the atoms held where r²SCAN+rVV10 left them after a search in PBEsol, and corrected for its size", "program": "VASP 6.6.1, with our DFT code for the band gap and the permittivities, and pydefect 0.10.1 for the correction", "known_error": "Only two deep acceptors' levels were checked, which were 0.06 and 0.13 eV deeper than measured; it binds localised holes less deeply than our study in r²SCAN, by up to 2 eV in the widest gaps."}, "notes": ["Charges from +1 to −1 were calculated, in a supercell of 56 atoms whose images lie 12.7 Å apart. There, at one mean-value k-point, away from Γ, VASP relaxed eight defect structures with PBEsol, and then, with r²SCAN+rVV10, the best at each charge that the defect held. A relaxation stops, often at its first step in the second functional, once it is predicted to gain under 4 meV more in the first or 8 meV in the second, and that gain is counted. One that runs out of steps may have up to 50 meV left. The size correction (after Kumagai and Oba) uses a static permittivity of 8.7 to 9.2 by axis.", "Only the nearest neighbours are listed, so longer bonds may be left out.", "A shallow level's depth isn't the hybrid's own, since the model takes its mass and permittivity from the study in r²SCAN.", "The remaining notes are on the crystal's structure and ground state.", "r²SCAN+rVV10 puts Cu's and Ag's filled d levels too high, so such a compound's gap is typically 1 to 2 eV too narrow, and can close.", "With spin–orbit coupling a gap in r²SCAN+rVV10 is usually too narrow, so it needn't be nearer the real one than the gap without."], "caution": "Some of these results are doubtful; see the notes after them.", "structure": {"cell": {"a": 6.369, "c": 6.322}, "sites": [["Ag", "2e", 0.5, 0, 0], ["Hg", "1b", 0.5, 0.5, 0.5], ["I", "4n", 0.2319, 0.2319, 0.2668]], "relaxed_in": "r²SCAN+rVV10", "starting_structure": "a calculated one from the Materials Project"}, "values": {"host_band_gap_eV": 2.03, "stable_charges": [0, -1], "further_charges_may_be_stable": true, "transition_levels": [{"charges": "0/-1", "above_valence_band_eV": 0.19, "below_conduction_band_eV": 1.84, "kind": "shallow acceptor"}]}, "ground_state": {"method": "r²SCAN+rVV10", "program": "our DFT code", "energy_above_hull_meV_per_atom": 9, "magnetic_order": "none"}, "notes_on_the_results": {"notes": ["VASP then ran HSE06 on two of the defect's structures and on the perfect cell, with the atoms held. Those are the states that were stable in r²SCAN or might become so, and the hybrid hasn't tested any other charge. The valence-band top is the perfect cell's highest level, moved by r²SCAN's step from its k-point to the true top, and the gap of 2.0 eV is HSE06's by our DFT code. These values leave out spin–orbit coupling, which narrows the ground state's gap by 0.22 eV.", "As the Fermi level rises through the gap, the defect's charge goes from 0 to −1. (0/−1) is shallow: no deeper state of its hole was found, and a hydrogen-like model with a calculated band mass of 1.1 free-electron masses binds it by roughly 0.19 eV. No positive state was found to be stable in the gap (but no starting structure put a second hole into the first one's distortion).", "Counting from the valence-band top, the study from r²SCAN+rVV10's energies, in the same gap, has (0/−1) at 0.05 eV. That study's energy at a charge of 0 isn't plain r²SCAN's, whose self-interaction tends to spread a carrier. The trapped hole's energy is taken from its orbital, as calculated in the same structure without that carrier.", "At a charge of −1, it has 4 I at 2.76 Å, where Hg had 4 I at 2.83 Å.", "Another form of this crystal is 4 meV per atom lower, so this one may be unstable to a distortion that this supercell can't hold."]}, "run_times": {"this_property": ["Our DFT code, r²SCAN single point, 2 runs (7 atoms): 8 s (36 k-points) and 16 s (150 k-points) on 4 vCPUs (AMD EPYC).", "Our DFT code, r²SCAN single point with band energies, 2 runs (7 atoms, 36 k-points): 8 s (bands at 3 k-points) and 19 s (bands at 46 k-points) on 4 vCPUs (AMD EPYC).", "Our DFT code, HSE06 single point with band energies (7 atoms, 54 k-points, bands at 2 k-points): 78 s on 16 vCPUs (Intel Xeon).", "Our DFT code, r²SCAN single point with band energies (7 atoms, 5×5×5 k-mesh, bands at 4 k-points): 14 s on 4 vCPUs (Intel Xeon).", "Our DFT code, r²SCAN DFPT Γ-point phonons, permittivity and Born charges with their ground state (7 atoms, 5×5×5 k-mesh, further k-points of its own for the field's response): 60 s on 16 vCPUs (Intel Xeon).", "pydefect, finite-size charge corrections, 11 runs: 2 to 3 s each on 4 vCPUs, summing to 25 s.", "Its runs, timed or not, include those on the perfect crystal, and the semilocal search for the defect's structures."]}}